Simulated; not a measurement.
{"formula": "YCdCr2O8", "space_group": "I-4m2", "property": "magnetic ordering temperature, exchange couplings and magnons", "method": {"name": "r²SCAN linear response, with a classical Monte Carlo", "program": "The DFT code and UppASD 6.0.2"}, "notes": ["These values belong to the calculated collinear order, which may well not be the real one, and another order would have others.", "The spins are turned slightly, with all the electrons free to relax, and the energy is mapped on E = −Σ J e·e over pairs of unit vectors, so a positive J favours parallel spins.", "The response leaves out the U with which the crystal was relaxed.", "The Curie–Weiss temperature is much rougher than an ordering temperature, and can have the wrong sign where couplings compete.", "A coupling's neighbours are the number of such pairs that an atom of its first site has, on average.", "An element's sites are numbered as they come in the structure.", "The remaining notes are on the crystal's structure and ground state.", "r²SCAN+U can choose the wrong magnetic order, or give one to a crystal that really has none."], "caution": "Some of these results are doubtful; see the notes after them.", "values": {"curie_temperature_K": 64, "mean_field_temperature_K": 78, "curie_weiss_temperature_K": 78, "model_keeps_the_order": true, "magnon_bandwidth_meV": 54, "spin_wave_stiffness_meV_Å2": 278, "exchange_stiffness_pJ_per_m": 0.71, "mean_spins_with_what_they_induce_μB": {"Cr2": 1.0}, "chief_couplings": [{"pair": "Cr2–Cr2", "distance_Å": 5.92, "neighbours": 8, "J_meV": 1.65}, {"pair": "Cr2–Cr2", "distance_Å": 6.23, "neighbours": 2, "J_meV": 0.38}, {"pair": "Cr2–Cr2", "distance_Å": 7.11, "neighbours": 4, "J_meV": 1.22}, {"pair": "Cr2–Cr2", "distance_Å": 9.46, "neighbours": 8, "J_meV": 0.12}]}, "structure": {"cell": {"a": 7.112, "c": 6.234}, "sites": [["Y", "2a", 0, 0, 0], ["Cd", "2c", 0, 0.5, 0.25], ["Cr", "2b", 0, 0, 0.5], ["Cr", "2d", 0, 0.5, 0.75], ["O", "8i", 0.1803, 0, 0.6654], ["O", "8i", 0.3114, 0, 0.0855]], "relaxed_in": "r²SCAN+U (U = 1 eV on Cr)", "starting_structure": "a calculated one from the Alexandria database"}, "ground_state": {"method": "r²SCAN+U", "program": "dft", "energy_above_hull_meV_per_atom": 26, "magnetic_order": "ferromagnetic", "kind_of_order_is_decided_in_this_method": false}, "notes_on_the_results": {"notes": ["An oxide or a halide without a gap is often a false metal, whose couplings can be far from the real crystal's.", "In this calculation it is a metal. The moment on Cr1 (0.20 μB) counts as induced, and not as a spin. Induced moments are by Hirshfeld's partitioning.", "All of one atom's couplings add up to: Cr2 +20.2 meV. The model fades them out between 12 and 24 Å, and each sum is of the faded ones, though the chief couplings are given whole.", "In the model this order is stable against every small turn, so no spiral, canting or other order lies lower.", "Moments this small change their size as they turn, which the model leaves out, so the temperatures may be wrong by a factor of two or more.", "The magnons are from linear spin-wave theory without anisotropy. Their stiffness is the geometric mean of three principal values that run from 200 to 330 meV Å². The higher magnons would be broadened by the electrons' spin flips. The model holds these small moments at a fixed size, so its magnons may be far off.", "The response is on a k-mesh of 729 points, with a smearing of 0.1 eV.", "A metal's distant couplings converge slowly. In our test on 142 metals of up to 16 atoms, by the force theorem, a k-mesh 1.5 times as fine, with the couplings faded out by 36 Å, changed the mean-field temperature by a median 1%. It changed those stiffnesses and magnon speeds that we would give as values by a median 3%, and one in ten by over 14%, and it reversed the order's stability against small turns in 9 of the metals.", "The remaining notes are on the crystal's structure and ground state.", "The magnetic order is undecided, since the lowest states are too close to rank with confidence.", "The gap depends on the order: in r²SCAN+U and on the same k-points, another state, with opposed spins and no net moment, has a gap of 0.26 eV.", "The Cr ions lie on a symmetry axis and, by a rough count from the net moment, may have their d level partly filled, and no run started from a Jahn–Teller distortion that alternates from ion to ion. So r²SCAN+U could have missed a gap that needs such a distortion, or an order of the orbitals or charges.", "The crystal comes out as a metal with its U, which suits insulators: a U favours moments, and an order of charges or orbitals that would open a gap can be missed."]}, "run_times": {"this_property": ["r²SCAN single point (12 atoms, 5×5×5 k-mesh, spin-polarised, light settings): 25 s on 4 vCPUs (Intel Xeon).", "r²SCAN single point with exchange couplings (12 atoms, 9×9×9 k-mesh, spin-polarised): 11 min on 8 vCPUs (Intel Xeon).", "UppASD, classical Heisenberg Monte Carlo temperature scan with the model's ground state and spin waves (1 spin and 185 couplings per cell, supercells of some thousands of spins): 1.9 min on 2 vCPUs (AMD EPYC).", "Together these used 96 vCPU-minutes."]}}